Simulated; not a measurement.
{"material": "amorphous Dy₂O₃ on 4H-SiC", "family": "amorphous insulators on GaN and silicon carbide", "design": {"channel": "4H-SiC", "host": "Dy", "guest": null, "share": 0.3, "nitrogen": 0}, "what": "one periodic stack of amorphous Dy₂O₃ and 4H-SiC(0001), with two interfaces", "formula": "Dy36C120H24O66Si120", "method": "Quenched from the melt with the learned potential PET-MAD, and partly relaxed in r²SCAN (our DFT code) with the channel's inner planes held. The barriers use this stack's line-up, HSE06 edges for the channel, and dielectric-dependent PBE0 edges for the vibrating glass. The channel is two mirrored halves, whose backs are capped with hydrogen and face each other across a gap.", "check_against_measurements": {"summary": "Barriers for holes were compared with 18 photoemission values from three groups, mostly of simple oxides on GaN. A change of insulator within one group's values was 0.63 eV off, against 1.03 eV for predicting no change, but among the metal oxides alone it was hardly better than predicting no change. Barriers for electrons failed the same check (1.6 eV off, no better than no change), and oxynitrides, the interface's own dipole and the other properties are unchecked.", "properties": {"barrier for holes": {"bar": "missed, with an error in a change of 0.63 eV, where 0.5 was allowed and predicting no change gives 1.03", "least_change_taken_as_resolved": "0.65 eV"}}, "failed": {"barrier for electrons": "an error in a change of 1.63 eV, against a bar of 0.50 and 1.60 for predicting no change"}}, "known_limit": "Against 12 measured cases on GaN and SiC, ten of this method's conduction edges were within about 0.8 eV, as often high as low. MgO's was about 3 eV too low, and that of an oxide of Al and Ti 1.5 eV too high. So a change in the barrier for electrons between insulators was no better than predicting none. Where our DFT code holds a lanthanide's 4f shell in the core, it uses pslibrary's PAW files with an added f projector. That projector was set by agreement with VASP, so a repeat in VASP isn't wholly independent.", "caveats": ["The learned potential treated Dy as Y. DFT has Dy with its 4f shell in the core, so the edges leave out any 4f levels.", "By our own rule, a cell is partly crystallised if its cations' strongest Bragg peak is over half a perfect crystal's. Glassy ones have 0.15 to 0.4 of it, and some lie between.", "The hybrid's gaps of these glasses can miss those of real films by about 2 eV either way. Silica's is 9.9 eV against a measured 8.9 (Afanas'ev and Stesmans, 2000), and MgO's barriers on GaN are 2.3 eV for holes and 0.1 for electrons, against a measured 1.2 and 2.8 (Supardan and colleagues, 2019)."], "caution": "Some of these results are doubtful; see the notes after them.", "quench_ps": 13.8, "partly_crystallised": false, "strongest_bragg_peak_of_the_cations": 0.443, "barriers_ev": {"electrons": -0.694, "holes": 2.966}, "r2scan_gap_at_one_k_point_ev": 1.859, "largest_force_left_ev_angstrom": 0.399, "structure_from_learned_potential": {"lattice_angstrom": [[9.228, 5.328, 0.0], [-9.228, 5.328, 0.0], [0.0, 0.0, 45.08]], "sites_fractional": [["Si", 0.0056, 0.5012, 0.6071], ["Si", 0.1634, 0.8271, 0.6078], ["Si", 0.0081, 0.005, 0.6074], ["Si", 0.1703, 0.3329, 0.609], ["Si", 0.3385, 0.667, 0.609], ["Si", 0.3357, 0.1659, 0.6084], ["Si", 0.5002, 0.4995, 0.6069], ["Si", 0.673, 0.8418, 0.6085], ["Si", 0.4999, 0.002, 0.6082], ["Si", 0.6751, 0.337, 0.6093], ["Si", 0.8335, 0.6746, 0.6089], ["Si", 0.8389, 0.1692, 0.6095], ["C", 0.1719, 0.6668, 0.5937], ["C", 0.3315, 0.9975, 0.5944], ["C", 0.173, 0.17, 0.5937], ["C", 0.335, 0.5004, 0.5938], ["C", 0.5032, 0.8362, 0.5948], ["C", 0.5046, 0.3333, 0.5947], ["C", 0.6669, 0.6703, 0.5945], ["C", 0.839, 0.0035, 0.5941], ["C", 0.6698, 0.1683, 0.5949], ["C", 0.8377, 0.506, 0.5951], ["C", 0.0013, 0.8342, 0.5938], ["C", 0.0033, 0.3337, 0.5942], ["Si", 0.1679, 0.6666, 0.5521], ["Si", 0.3327, 0.9995, 0.5523], ["Si", 0.168, 0.1675, 0.5521], ["Si", 0.3331, 0.5, 0.5522], ["Si", 0.5005, 0.8337, 0.5525], ["Si", 0.5007, 0.333, 0.5524], ["Si", 0.6668, 0.6677, 0.5523], ["Si", 0.8341, 0.0007, 0.5523], ["Si", 0.6673, 0.1671, 0.5527], ["Si", 0.8338, 0.5012, 0.5526], ["Si", 0.0, 0.8332, 0.5521], ["Si", 0.0003, 0.3329, 0.5524], ["C", 0.1667, 0.5, 0.5382], ["C", 0.3333, 0.8333, 0.5382], ["C", 0.1667, 1.0, 0.5382], ["C", 0.3333, 0.3333, 0.5382], ["C", 0.5, 0.6667, 0.5382], ["C", 0.5, 0.1667, 0.5382], ["C", 0.6667, 0.5, 0.5382], ["C", 0.8333, 0.8333, 0.5382], ["C", 0.6667, 1.0, 0.5382], ["C", 0.8333, 0.3333, 0.5382], ["C", 0.0, 0.6667, 0.5382], ["C", 0.0, 0.1667, 0.5382], ["Si", 0.1667, 0.5, 0.4962], ["Si", 0.3333, 0.8333, 0.4962], ["Si", 0.1667, 1.0, 0.4962], ["Si", 0.3333, 0.3333, 0.4962], ["Si", 0.5, 0.6667, 0.4962], ["Si", 0.5, 0.1667, 0.4962], ["Si", 0.6667, 0.5, 0.4962], ["Si", 0.8333, 0.8333, 0.4962], ["Si", 0.6667, 1.0, 0.4962], ["Si", 0.8333, 0.3333, 0.4962], ["Si", 0.0, 0.6667, 0.4962], ["Si", 0.0, 0.1667, 0.4962], ["C", 0.1667, 0.6667, 0.4822], ["C", 0.3333, 0.0, 0.4822], ["C", 0.1667, 0.1667, 0.4822], ["C", 0.3333, 0.5, 0.4822], ["C", 0.5, 0.8333, 0.4822], ["C", 0.5, 0.3333, 0.4822], ["C", 0.6667, 0.6667, 0.4822], ["C", 0.8333, 0.0, 0.4822], ["C", 0.6667, 0.1667, 0.4822], ["C", 0.8333, 0.5, 0.4822], ["C", 0.0, 0.8333, 0.4822], ["C", 0.0, 0.3333, 0.4822], ["Si", 0.1667, 0.6667, 0.4403], ["Si", 0.3333, 0.0, 0.4403], ["Si", 0.1667, 0.1667, 0.4403], ["Si", 0.3333, 0.5, 0.4403], ["Si", 0.5, 0.8333, 0.4403], ["Si", 0.5, 0.3333, 0.4403], ["Si", 0.6667, 0.6667, 0.4403], ["Si", 0.8333, 0.0, 0.4403], ["Si", 0.6667, 0.1667, 0.4403], ["Si", 0.8333, 0.5, 0.4403], ["Si", 0.0, 0.8333, 0.4403], ["Si", 0.0, 0.3333, 0.4403], ["C", 1.0, 0.5, 0.4265], ["C", 0.1667, 0.8333, 0.4265], ["C", 0.0, 0.0, 0.4265], ["C", 0.1667, 0.3333, 0.4265], ["C", 0.3333, 0.6667, 0.4265], ["C", 0.3333, 0.1667, 0.4265], ["C", 0.5, 0.5, 0.4265], ["C", 0.6667, 0.8333, 0.4265], ["C", 0.5, 1.0, 0.4265], ["C", 0.6667, 0.3333, 0.4265], ["C", 0.8333, 0.6667, 0.4265], ["C", 0.8333, 0.1667, 0.4265], ["Si", 1.0, 0.5, 0.3845], ["Si", 0.1667, 0.8333, 0.3845], ["Si", 0.0, 0.0, 0.3845], ["Si", 0.1667, 0.3333, 0.3845], ["Si", 0.3333, 0.6667, 0.3845], ["Si", 0.3333, 0.1667, 0.3845], ["Si", 0.5, 0.5, 0.3845], ["Si", 0.6667, 0.8333, 0.3845], ["Si", 0.5, 1.0, 0.3845], ["Si", 0.6667, 0.3333, 0.3845], ["Si", 0.8333, 0.6667, 0.3845], ["Si", 0.8333, 0.1667, 0.3845], ["C", 0.1667, 0.6667, 0.3705], ["C", 0.3333, 0.0, 0.3705], ["C", 0.1667, 0.1667, 0.3705], ["C", 0.3333, 0.5, 0.3705], ["C", 0.5, 0.8333, 0.3705], ["C", 0.5, 0.3333, 0.3705], ["C", 0.6667, 0.6667, 0.3705], ["C", 0.8333, 0.0, 0.3705], ["C", 0.6667, 0.1667, 0.3705], ["C", 0.8333, 0.5, 0.3705], ["C", 0.0, 0.8333, 0.3705], ["C", 0.0, 0.3333, 0.3705], ["H", 0.1667, 0.6667, 0.3468], ["H", 0.3333, 0.0, 0.3468], ["H", 0.1667, 0.1667, 0.3468], ["H", 0.3333, 0.5, 0.3468], ["H", 0.5, 0.8333, 0.3468], ["H", 0.5, 0.3333, 0.3468], ["H", 0.6667, 0.6667, 0.3468], ["H", 0.8333, 0.0, 0.3468], ["H", 0.6667, 0.1667, 0.3468], ["H", 0.8333, 0.5, 0.3468], ["H", 0.0, 0.8333, 0.3468], ["H", 0.0, 0.3333, 0.3468], ["Si", 0.9986, 0.5029, 0.0001], ["Si", 0.1662, 0.8326, 0.0004], ["Si", 0.0031, 0.0025, 0.9996], ["Si", 0.1667, 0.3399, 0.999], ["Si", 0.3327, 0.6686, 0.9995], ["Si", 0.3338, 0.1709, 0.0012], ["Si", 0.4995, 0.5045, 0.9996], ["Si", 0.671, 0.8366, 0.9997], ["Si", 0.4944, 0.9992, 0.0002], ["Si", 0.6643, 0.3335, 0.9983], ["Si", 0.8331, 0.6677, 0.0004], ["Si", 0.8303, 0.1657, 0.9993], ["C", 0.1665, 0.6667, 0.0143], ["C", 0.3309, 0.0019, 0.0146], ["C", 0.1664, 0.1713, 0.0135], ["C", 0.333, 0.5027, 0.0138], ["C", 0.5011, 0.8346, 0.0132], ["C", 0.5017, 0.3375, 0.0134], ["C", 0.6669, 0.6686, 0.0139], ["C", 0.836, 0.0025, 0.0137], ["C", 0.6643, 0.1675, 0.0131], ["C", 0.8304, 0.4992, 0.0135], ["C", 0.9996, 0.8347, 0.0139], ["C", 0.9976, 0.3343, 0.0132], ["Si", 0.1668, 0.6665, 0.0559], ["Si", 0.3329, 0.0003, 0.0561], ["Si", 0.1663, 0.1675, 0.0556], ["Si", 0.3332, 0.5004, 0.0557], ["Si", 0.5002, 0.8334, 0.0555], ["Si", 0.5009, 0.3343, 0.0556], ["Si", 0.6666, 0.667, 0.0558], ["Si", 0.8339, 0.0004, 0.0557], ["Si", 0.6664, 0.1672, 0.0554], ["Si", 0.8325, 0.4994, 0.0556], ["Si", 0.9998, 0.8337, 0.0558], ["Si", 0.9997, 0.3334, 0.0555], ["C", 0.1667, 0.5, 0.0697], ["C", 0.3333, 0.8333, 0.0697], ["C", 0.1667, 1.0, 0.0697], ["C", 0.3333, 0.3333, 0.0697], ["C", 0.5, 0.6667, 0.0697], ["C", 0.5, 0.1667, 0.0697], ["C", 0.6667, 0.5, 0.0697], ["C", 0.8333, 0.8333, 0.0697], ["C", 0.6667, 1.0, 0.0697], ["C", 0.8333, 0.3333, 0.0697], ["C", 0.0, 0.6667, 0.0697], ["C", 0.0, 0.1667, 0.0697], ["Si", 0.1667, 0.5, 0.1117], ["Si", 0.3333, 0.8333, 0.1117], ["Si", 0.1667, 1.0, 0.1117], ["Si", 0.3333, 0.3333, 0.1117], ["Si", 0.5, 0.6667, 0.1117], ["Si", 0.5, 0.1667, 0.1117], ["Si", 0.6667, 0.5, 0.1117], ["Si", 0.8333, 0.8333, 0.1117], ["Si", 0.6667, 1.0, 0.1117], ["Si", 0.8333, 0.3333, 0.1117], ["Si", 0.0, 0.6667, 0.1117], ["Si", 0.0, 0.1667, 0.1117], ["C", 0.1667, 0.6667, 0.1257], ["C", 0.3333, 0.0, 0.1257], ["C", 0.1667, 0.1667, 0.1257], ["C", 0.3333, 0.5, 0.1257], ["C", 0.5, 0.8333, 0.1257], ["C", 0.5, 0.3333, 0.1257], ["C", 0.6667, 0.6667, 0.1257], ["C", 0.8333, 0.0, 0.1257], ["C", 0.6667, 0.1667, 0.1257], ["C", 0.8333, 0.5, 0.1257], ["C", 0.0, 0.8333, 0.1257], ["C", 0.0, 0.3333, 0.1257], ["Si", 0.1667, 0.6667, 0.1676], ["Si", 0.3333, 0.0, 0.1676], ["Si", 0.1667, 0.1667, 0.1676], ["Si", 0.3333, 0.5, 0.1676], ["Si", 0.5, 0.8333, 0.1676], ["Si", 0.5, 0.3333, 0.1676], ["Si", 0.6667, 0.6667, 0.1676], ["Si", 0.8333, 0.0, 0.1676], ["Si", 0.6667, 0.1667, 0.1676], ["Si", 0.8333, 0.5, 0.1676], ["Si", 0.0, 0.8333, 0.1676], ["Si", 0.0, 0.3333, 0.1676], ["C", 1.0, 0.5, 0.1814], ["C", 0.1667, 0.8333, 0.1814], ["C", 0.0, 0.0, 0.1814], ["C", 0.1667, 0.3333, 0.1814], ["C", 0.3333, 0.6667, 0.1814], ["C", 0.3333, 0.1667, 0.1814], ["C", 0.5, 0.5, 0.1814], ["C", 0.6667, 0.8333, 0.1814], ["C", 0.5, 1.0, 0.1814], ["C", 0.6667, 0.3333, 0.1814], ["C", 0.8333, 0.6667, 0.1814], ["C", 0.8333, 0.1667, 0.1814], ["Si", 1.0, 0.5, 0.2234], ["Si", 0.1667, 0.8333, 0.2234], ["Si", 0.0, 0.0, 0.2234], ["Si", 0.1667, 0.3333, 0.2234], ["Si", 0.3333, 0.6667, 0.2234], ["Si", 0.3333, 0.1667, 0.2234], ["Si", 0.5, 0.5, 0.2234], ["Si", 0.6667, 0.8333, 0.2234], ["Si", 0.5, 1.0, 0.2234], ["Si", 0.6667, 0.3333, 0.2234], ["Si", 0.8333, 0.6667, 0.2234], ["Si", 0.8333, 0.1667, 0.2234], ["C", 0.1667, 0.6667, 0.2374], ["C", 0.3333, 0.0, 0.2374], ["C", 0.1667, 0.1667, 0.2374], ["C", 0.3333, 0.5, 0.2374], ["C", 0.5, 0.8333, 0.2374], ["C", 0.5, 0.3333, 0.2374], ["C", 0.6667, 0.6667, 0.2374], ["C", 0.8333, 0.0, 0.2374], ["C", 0.6667, 0.1667, 0.2374], ["C", 0.8333, 0.5, 0.2374], ["C", 0.0, 0.8333, 0.2374], ["C", 0.0, 0.3333, 0.2374], ["H", 0.1667, 0.6667, 0.2611], ["H", 0.3333, 0.0, 0.2611], ["H", 0.1667, 0.1667, 0.2611], ["H", 0.3333, 0.5, 0.2611], ["H", 0.5, 0.8333, 0.2611], ["H", 0.5, 0.3333, 0.2611], ["H", 0.6667, 0.6667, 0.2611], ["H", 0.8333, 0.0, 0.2611], ["H", 0.6667, 0.1667, 0.2611], ["H", 0.8333, 0.5, 0.2611], ["H", 0.0, 0.8333, 0.2611], ["H", 0.0, 0.3333, 0.2611], ["Dy", 0.1687, 0.4852, 0.6738], ["O", 0.0102, 0.5056, 0.705], ["O", 0.8374, 0.1657, 0.6454], ["O", 0.1486, 0.8061, 0.6442], ["Dy", 0.006, 0.1795, 0.9329], ["O", 0.9297, 0.2523, 0.7707], ["O", 0.6802, 0.8563, 0.6455], ["Dy", 0.2338, 0.2026, 0.7324], ["O", 0.3361, 0.1805, 0.9649], ["O", 0.199, 0.0531, 0.7665], ["O", 0.4713, 0.1082, 0.8115], ["O", 0.3388, 0.5431, 0.903], ["Dy", 0.7136, 0.9575, 0.868], ["O", 0.6966, 0.8806, 0.7048], ["Dy", 0.444, 0.3032, 0.8009], ["O", 0.5682, 0.7296, 0.8495], ["Dy", 0.8665, 0.5894, 0.8042], ["O", 0.3463, 0.6596, 0.6456], ["O", 0.9051, 0.4122, 0.8181], ["O", 0.2048, 0.2552, 0.8105], ["Dy", 0.3143, 0.6495, 0.8612], ["O", 0.996, 0.5121, 0.9637], ["O", 0.6598, 0.6347, 0.9105], ["Dy", 0.9145, 0.389, 0.869], ["O", 0.1634, 0.3529, 0.9625], ["O", 0.8596, 0.7129, 0.8441], ["Dy", 0.5098, 0.7081, 0.9318], ["O", 0.5585, 0.907, 0.9052], ["O", 0.0538, 0.8359, 0.6999], ["Dy", 0.6661, 0.7792, 0.8025], ["O", 0.6844, 0.8369, 0.9634], ["Dy", 0.521, 0.342, 0.6714], ["O", 0.8115, 0.0085, 0.8211], ["Dy", 0.1153, 0.4039, 0.8052], ["O", 0.3446, 0.1612, 0.6451], ["O", 0.6358, 0.5399, 0.8042], ["Dy", 0.9103, 0.9197, 0.6801], ["O", 0.0172, 0.5075, 0.6434], ["Dy", 0.6487, 0.5629, 0.8644], ["O", 0.289, 0.8415, 0.7546], ["Dy", 0.8174, 0.0246, 0.7448], ["O", 0.7643, 0.457, 0.8865], ["Dy", 0.9525, 0.6249, 0.6725], ["O", 0.1048, 0.6121, 0.8855], ["Dy", 0.4362, 0.7678, 0.7354], ["O", 0.7242, 0.1733, 0.7189], ["O", 0.6328, 0.539, 0.6997], ["Dy", 0.8655, 0.3798, 0.7406], ["O", 0.3306, 0.6658, 0.9629], ["O", 0.0392, 0.8359, 0.9095], ["Dy", 0.0684, 0.8213, 0.749], ["O", 0.8341, 0.6647, 0.964], ["O", 0.2773, 0.6362, 0.8112], ["Dy", 0.6296, 0.5448, 0.7477], ["O", 0.8206, 0.1542, 0.9629], ["O", 0.4534, 0.3287, 0.8543], ["O", 0.873, 0.0061, 0.9015], ["O", 0.6619, 0.3327, 0.9604], ["Dy", 0.7214, 0.1678, 0.8046], ["Dy", 0.3125, 0.8596, 0.8031], ["Dy", 0.4644, 0.1102, 0.8617], ["O", 0.6871, 0.3457, 0.6459], ["O", 0.3573, 0.5885, 0.7047], ["O", 0.8303, 0.6936, 0.6456], ["O", 0.4542, 0.1435, 0.9102], ["O", 0.8746, 0.5968, 0.7553], ["O", 0.4899, 0.0017, 0.6447], ["Dy", 0.0495, 0.0092, 0.8066], ["O", 0.4946, 0.5096, 0.9633], ["Dy", 0.5428, 0.6683, 0.6742], ["Dy", 0.0781, 0.8014, 0.865], ["O", 0.9424, 0.3351, 0.9141], ["O", 0.129, 0.3968, 0.853], ["Dy", 0.5076, 0.0982, 0.7419], ["O", 0.1679, 0.8297, 0.9649], ["Dy", 0.2211, 0.2527, 0.8631], ["O", 0.0071, 0.0907, 0.7158], ["O", 0.0832, 0.7995, 0.8032], ["Dy", 0.2332, 0.996, 0.934], ["Dy", 0.3022, 0.9701, 0.6741], ["O", 0.6569, 0.3013, 0.7687], ["O", 0.215, 0.2064, 0.911], ["Dy", 0.6658, 0.0431, 0.6758], ["Dy", 0.431, 0.3421, 0.9302], ["O", 0.0112, 0.0054, 0.9625], ["O", 0.321, 0.8675, 0.854], ["O", 0.1741, 0.3345, 0.6449], ["O", 0.4139, 0.3673, 0.7571], ["O", 0.8769, 0.8765, 0.7729], ["O", 0.6012, 0.9791, 0.7713], ["O", 0.4536, 0.9395, 0.7039], ["Dy", 0.8304, 0.5055, 0.9333], ["Dy", 0.1555, 0.5304, 0.9302], ["O", 0.1602, 0.0305, 0.8505], ["O", 0.4802, 0.9953, 0.9643], ["O", 0.3895, 0.1679, 0.7072], ["O", 0.5675, 0.7007, 0.7601], ["Dy", 0.853, 0.8285, 0.9308], ["Dy", 0.6301, 0.1074, 0.932], ["O", 0.6945, 0.1564, 0.8573], ["O", 0.4972, 0.4944, 0.6435], ["O", 0.0245, 0.013, 0.6429]]}, "structure_after_r2scan": {"lattice_angstrom": [[9.228, 5.328, 0.0], [-9.228, 5.328, 0.0], [0.0, 0.0, 45.08]], "sites_fractional": [["Si", 0.0043, 0.4993, 0.6076], ["Si", 0.1607, 0.8245, 0.6073], ["Si", 0.0079, 0.0043, 0.6077], ["Si", 0.1686, 0.3329, 0.6093], ["Si", 0.3384, 0.666, 0.6087], ["Si", 0.3354, 0.1661, 0.608], ["Si", 0.4987, 0.4962, 0.6069], ["Si", 0.6715, 0.8409, 0.6085], ["Si", 0.4975, 0.0005, 0.608], ["Si", 0.6735, 0.3361, 0.6089], ["Si", 0.8311, 0.6746, 0.6087], ["Si", 0.8362, 0.1664, 0.6098], ["C", 0.1708, 0.6648, 0.5939], ["C", 0.3294, 0.9962, 0.5944], ["C", 0.1718, 0.17, 0.594], ["C", 0.3343, 0.4991, 0.594], ["C", 0.5023, 0.8357, 0.5949], ["C", 0.5039, 0.3323, 0.5942], ["C", 0.6642, 0.6686, 0.5946], ["C", 0.8384, 0.0024, 0.5944], ["C", 0.6682, 0.1668, 0.5951], ["C", 0.8374, 0.5059, 0.5954], ["C", 0.9998, 0.8337, 0.5937], ["C", 0.0008, 0.3319, 0.5946], ["Si", 0.1677, 0.6661, 0.5521], ["Si", 0.3322, 0.999, 0.5522], ["Si", 0.1676, 0.1676, 0.5522], ["Si", 0.333, 0.4996, 0.5522], ["Si", 0.5003, 0.8336, 0.5525], ["Si", 0.5006, 0.3328, 0.5522], ["Si", 0.6663, 0.6673, 0.5523], ["Si", 0.8342, 0.0006, 0.5524], ["Si", 0.667, 0.1667, 0.5527], ["Si", 0.8341, 0.5013, 0.5527], ["Si", 0.9997, 0.8332, 0.552], ["Si", 1.0, 0.3326, 0.5526], ["C", 0.1667, 0.5, 0.5382], ["C", 0.3333, 0.8333, 0.5382], ["C", 0.1667, 1.0, 0.5382], ["C", 0.3333, 0.3333, 0.5382], ["C", 0.5, 0.6667, 0.5382], ["C", 0.5, 0.1667, 0.5382], ["C", 0.6667, 0.5, 0.5382], ["C", 0.8333, 0.8333, 0.5382], ["C", 0.6667, 1.0, 0.5382], ["C", 0.8333, 0.3333, 0.5382], ["C", 0.0, 0.6667, 0.5382], ["C", 0.0, 0.1667, 0.5382], ["Si", 0.1667, 0.5, 0.4962], ["Si", 0.3333, 0.8333, 0.4962], ["Si", 0.1667, 1.0, 0.4962], ["Si", 0.3333, 0.3333, 0.4962], ["Si", 0.5, 0.6667, 0.4962], ["Si", 0.5, 0.1667, 0.4962], ["Si", 0.6667, 0.5, 0.4962], ["Si", 0.8333, 0.8333, 0.4962], ["Si", 0.6667, 1.0, 0.4962], ["Si", 0.8333, 0.3333, 0.4962], ["Si", 0.0, 0.6667, 0.4962], ["Si", 0.0, 0.1667, 0.4962], ["C", 0.1667, 0.6667, 0.4822], ["C", 0.3333, 0.0, 0.4822], ["C", 0.1667, 0.1667, 0.4822], ["C", 0.3333, 0.5, 0.4822], ["C", 0.5, 0.8333, 0.4822], ["C", 0.5, 0.3333, 0.4822], ["C", 0.6667, 0.6667, 0.4822], ["C", 0.8333, 0.0, 0.4822], ["C", 0.6667, 0.1667, 0.4822], ["C", 0.8333, 0.5, 0.4822], ["C", 0.0, 0.8333, 0.4822], ["C", 0.0, 0.3333, 0.4822], ["Si", 0.1667, 0.6667, 0.4403], ["Si", 0.3333, 0.0, 0.4403], ["Si", 0.1667, 0.1667, 0.4403], ["Si", 0.3333, 0.5, 0.4403], ["Si", 0.5, 0.8333, 0.4403], ["Si", 0.5, 0.3333, 0.4403], ["Si", 0.6667, 0.6667, 0.4403], ["Si", 0.8333, 0.0, 0.4403], ["Si", 0.6667, 0.1667, 0.4403], ["Si", 0.8333, 0.5, 0.4403], ["Si", 0.0, 0.8333, 0.4403], ["Si", 0.0, 0.3333, 0.4403], ["C", 1.0, 0.5, 0.4265], ["C", 0.1667, 0.8333, 0.4265], ["C", 0.0, 0.0, 0.4265], ["C", 0.1667, 0.3333, 0.4265], ["C", 0.3333, 0.6667, 0.4265], ["C", 0.3333, 0.1667, 0.4265], ["C", 0.5, 0.5, 0.4265], ["C", 0.6667, 0.8333, 0.4265], ["C", 0.5, 1.0, 0.4265], ["C", 0.6667, 0.3333, 0.4265], ["C", 0.8333, 0.6667, 0.4265], ["C", 0.8333, 0.1667, 0.4265], ["Si", 1.0, 0.5, 0.3845], ["Si", 0.1667, 0.8333, 0.3845], ["Si", 0.0, 0.0, 0.3845], ["Si", 0.1667, 0.3333, 0.3845], ["Si", 0.3333, 0.6667, 0.3845], ["Si", 0.3333, 0.1667, 0.3845], ["Si", 0.5, 0.5, 0.3845], ["Si", 0.6667, 0.8333, 0.3845], ["Si", 0.5, 1.0, 0.3845], ["Si", 0.6667, 0.3333, 0.3845], ["Si", 0.8333, 0.6667, 0.3845], ["Si", 0.8333, 0.1667, 0.3845], ["C", 0.1667, 0.6667, 0.3705], ["C", 0.3333, 0.0, 0.3705], ["C", 0.1667, 0.1667, 0.3705], ["C", 0.3333, 0.5, 0.3705], ["C", 0.5, 0.8333, 0.3705], ["C", 0.5, 0.3333, 0.3705], ["C", 0.6667, 0.6667, 0.3705], ["C", 0.8333, 0.0, 0.3705], ["C", 0.6667, 0.1667, 0.3705], ["C", 0.8333, 0.5, 0.3705], ["C", 0.0, 0.8333, 0.3705], ["C", 0.0, 0.3333, 0.3705], ["H", 0.1667, 0.6667, 0.3468], ["H", 0.3333, 0.0, 0.3468], ["H", 0.1667, 0.1667, 0.3468], ["H", 0.3333, 0.5, 0.3468], ["H", 0.5, 0.8333, 0.3468], ["H", 0.5, 0.3333, 0.3468], ["H", 0.6667, 0.6667, 0.3468], ["H", 0.8333, 0.0, 0.3468], ["H", 0.6667, 0.1667, 0.3468], ["H", 0.8333, 0.5, 0.3468], ["H", 0.0, 0.8333, 0.3468], ["H", 0.0, 0.3333, 0.3468], ["Si", 0.9969, 0.5016, 1.0], ["Si", 0.1649, 0.8318, 0.0001], ["Si", 0.0001, 0.9989, 0.9995], ["Si", 0.1642, 0.3356, 0.9988], ["Si", 0.3305, 0.6663, 0.9996], ["Si", 0.3319, 0.1687, 0.0006], ["Si", 0.4975, 0.5022, 0.9999], ["Si", 0.6693, 0.8335, 0.9997], ["Si", 0.493, 0.9971, 0.0002], ["Si", 0.6635, 0.3312, 0.9982], ["Si", 0.8317, 0.6647, 0.0005], ["Si", 0.827, 0.1622, 0.9995], ["C", 0.1651, 0.6657, 0.014], ["C", 0.3299, 0.0007, 0.0144], ["C", 0.1643, 0.1682, 0.0132], ["C", 0.3303, 0.4998, 0.0137], ["C", 0.4996, 0.8323, 0.013], ["C", 0.5001, 0.3352, 0.0131], ["C", 0.6656, 0.6662, 0.0139], ["C", 0.834, 0.9999, 0.0136], ["C", 0.6625, 0.1654, 0.0132], ["C", 0.8293, 0.4971, 0.0136], ["C", 0.998, 0.8326, 0.0138], ["C", 0.996, 0.3324, 0.0127], ["Si", 0.1665, 0.6663, 0.0558], ["Si", 0.3326, 0.0002, 0.0559], ["Si", 0.1659, 0.1669, 0.0555], ["Si", 0.3324, 0.4997, 0.0556], ["Si", 0.4999, 0.8329, 0.0554], ["Si", 0.5006, 0.3338, 0.0555], ["Si", 0.6664, 0.6665, 0.0558], ["Si", 0.8336, 0.9998, 0.0556], ["Si", 0.6659, 0.1668, 0.0554], ["Si", 0.8322, 0.4989, 0.0557], ["Si", 0.9996, 0.8334, 0.0557], ["Si", 0.9994, 0.3331, 0.0553], ["C", 0.1667, 0.5, 0.0697], ["C", 0.3333, 0.8333, 0.0697], ["C", 0.1667, 1.0, 0.0697], ["C", 0.3333, 0.3333, 0.0697], ["C", 0.5, 0.6667, 0.0697], ["C", 0.5, 0.1667, 0.0697], ["C", 0.6667, 0.5, 0.0697], ["C", 0.8333, 0.8333, 0.0697], ["C", 0.6667, 1.0, 0.0697], ["C", 0.8333, 0.3333, 0.0697], ["C", 0.0, 0.6667, 0.0697], ["C", 0.0, 0.1667, 0.0697], ["Si", 0.1667, 0.5, 0.1117], ["Si", 0.3333, 0.8333, 0.1117], ["Si", 0.1667, 1.0, 0.1117], ["Si", 0.3333, 0.3333, 0.1117], ["Si", 0.5, 0.6667, 0.1117], ["Si", 0.5, 0.1667, 0.1117], ["Si", 0.6667, 0.5, 0.1117], ["Si", 0.8333, 0.8333, 0.1117], ["Si", 0.6667, 1.0, 0.1117], ["Si", 0.8333, 0.3333, 0.1117], ["Si", 0.0, 0.6667, 0.1117], ["Si", 0.0, 0.1667, 0.1117], ["C", 0.1667, 0.6667, 0.1257], ["C", 0.3333, 0.0, 0.1257], ["C", 0.1667, 0.1667, 0.1257], ["C", 0.3333, 0.5, 0.1257], ["C", 0.5, 0.8333, 0.1257], ["C", 0.5, 0.3333, 0.1257], ["C", 0.6667, 0.6667, 0.1257], ["C", 0.8333, 0.0, 0.1257], ["C", 0.6667, 0.1667, 0.1257], ["C", 0.8333, 0.5, 0.1257], ["C", 0.0, 0.8333, 0.1257], ["C", 0.0, 0.3333, 0.1257], ["Si", 0.1667, 0.6667, 0.1676], ["Si", 0.3333, 0.0, 0.1676], ["Si", 0.1667, 0.1667, 0.1676], ["Si", 0.3333, 0.5, 0.1676], ["Si", 0.5, 0.8333, 0.1676], ["Si", 0.5, 0.3333, 0.1676], ["Si", 0.6667, 0.6667, 0.1676], ["Si", 0.8333, 0.0, 0.1676], ["Si", 0.6667, 0.1667, 0.1676], ["Si", 0.8333, 0.5, 0.1676], ["Si", 0.0, 0.8333, 0.1676], ["Si", 0.0, 0.3333, 0.1676], ["C", 1.0, 0.5, 0.1814], ["C", 0.1667, 0.8333, 0.1814], ["C", 0.0, 0.0, 0.1814], ["C", 0.1667, 0.3333, 0.1814], ["C", 0.3333, 0.6667, 0.1814], ["C", 0.3333, 0.1667, 0.1814], ["C", 0.5, 0.5, 0.1814], ["C", 0.6667, 0.8333, 0.1814], ["C", 0.5, 1.0, 0.1814], ["C", 0.6667, 0.3333, 0.1814], ["C", 0.8333, 0.6667, 0.1814], ["C", 0.8333, 0.1667, 0.1814], ["Si", 1.0, 0.5, 0.2234], ["Si", 0.1667, 0.8333, 0.2234], ["Si", 0.0, 0.0, 0.2234], ["Si", 0.1667, 0.3333, 0.2234], ["Si", 0.3333, 0.6667, 0.2234], ["Si", 0.3333, 0.1667, 0.2234], ["Si", 0.5, 0.5, 0.2234], ["Si", 0.6667, 0.8333, 0.2234], ["Si", 0.5, 1.0, 0.2234], ["Si", 0.6667, 0.3333, 0.2234], ["Si", 0.8333, 0.6667, 0.2234], ["Si", 0.8333, 0.1667, 0.2234], ["C", 0.1667, 0.6667, 0.2374], ["C", 0.3333, 0.0, 0.2374], ["C", 0.1667, 0.1667, 0.2374], ["C", 0.3333, 0.5, 0.2374], ["C", 0.5, 0.8333, 0.2374], ["C", 0.5, 0.3333, 0.2374], ["C", 0.6667, 0.6667, 0.2374], ["C", 0.8333, 0.0, 0.2374], ["C", 0.6667, 0.1667, 0.2374], ["C", 0.8333, 0.5, 0.2374], ["C", 0.0, 0.8333, 0.2374], ["C", 0.0, 0.3333, 0.2374], ["H", 0.1667, 0.6667, 0.2611], ["H", 0.3333, 0.0, 0.2611], ["H", 0.1667, 0.1667, 0.2611], ["H", 0.3333, 0.5, 0.2611], ["H", 0.5, 0.8333, 0.2611], ["H", 0.5, 0.3333, 0.2611], ["H", 0.6667, 0.6667, 0.2611], ["H", 0.8333, 0.0, 0.2611], ["H", 0.6667, 0.1667, 0.2611], ["H", 0.8333, 0.5, 0.2611], ["H", 0.0, 0.8333, 0.2611], ["H", 0.0, 0.3333, 0.2611], ["Dy", 0.1765, 0.4946, 0.674], ["O", 0.0161, 0.5314, 0.7088], ["O", 0.8308, 0.1579, 0.6459], ["O", 0.1399, 0.7989, 0.6438], ["Dy", 0.9887, 0.1665, 0.933], ["O", 0.9075, 0.2308, 0.7683], ["O", 0.6783, 0.8556, 0.6457], ["Dy", 0.2149, 0.1732, 0.735], ["O", 0.3315, 0.1783, 0.9642], ["O", 0.2174, 0.0081, 0.762], ["O", 0.456, 0.0838, 0.8118], ["O", 0.3387, 0.5138, 0.9059], ["Dy", 0.6883, 0.9428, 0.8687], ["O", 0.6853, 0.8832, 0.7055], ["Dy", 0.4482, 0.2905, 0.8023], ["O", 0.5664, 0.7061, 0.8527], ["Dy", 0.8632, 0.5648, 0.8047], ["O", 0.3483, 0.6585, 0.6455], ["O", 0.8991, 0.3866, 0.8178], ["O", 0.1963, 0.2146, 0.8092], ["Dy", 0.3119, 0.6158, 0.8619], ["O", 0.9932, 0.5104, 0.9634], ["O", 0.6587, 0.6065, 0.9116], ["Dy", 0.9074, 0.3627, 0.8688], ["O", 0.1597, 0.3425, 0.9616], ["O", 0.858, 0.7263, 0.838], ["Dy", 0.5059, 0.7019, 0.9331], ["O", 0.5414, 0.8951, 0.9059], ["O", 0.0477, 0.8332, 0.699], ["Dy", 0.6934, 0.7632, 0.8075], ["O", 0.6826, 0.8303, 0.9632], ["Dy", 0.5219, 0.3356, 0.6726], ["O", 0.7375, 0.9795, 0.8193], ["Dy", 0.0998, 0.366, 0.8056], ["O", 0.347, 0.1638, 0.6445], ["O", 0.633, 0.5167, 0.8061], ["Dy", 0.9033, 0.9216, 0.6797], ["O", 0.0157, 0.504, 0.6442], ["Dy", 0.6473, 0.5495, 0.8644], ["O", 0.2672, 0.7575, 0.7557], ["Dy", 0.8085, 0.9945, 0.7501], ["O", 0.8234, 0.5073, 0.879], ["Dy", 0.9436, 0.6208, 0.6712], ["O", 0.1154, 0.589, 0.8857], ["Dy", 0.4557, 0.7722, 0.7338], ["O", 0.6849, 0.2123, 0.7109], ["O", 0.6392, 0.5377, 0.7006], ["Dy", 0.8503, 0.3683, 0.7393], ["O", 0.3268, 0.6609, 0.9627], ["O", 0.0289, 0.814, 0.9093], ["Dy", 0.0783, 0.7682, 0.7437], ["O", 0.8326, 0.6584, 0.9641], ["O", 0.2675, 0.5901, 0.8131], ["Dy", 0.6194, 0.5303, 0.7484], ["O", 0.8128, 0.1457, 0.9632], ["O", 0.4461, 0.3181, 0.8545], ["O", 0.8561, 0.9918, 0.9009], ["O", 0.6647, 0.3289, 0.9603], ["Dy", 0.6987, 0.1525, 0.8035], ["Dy", 0.3164, 0.8149, 0.8025], ["Dy", 0.4363, 0.0698, 0.8622], ["O", 0.6857, 0.3458, 0.6455], ["O", 0.3692, 0.5845, 0.7045], ["O", 0.8234, 0.6946, 0.6455], ["O", 0.4461, 0.1393, 0.9094], ["O", 0.8614, 0.5813, 0.7566], ["O", 0.4832, 0.9983, 0.6448], ["Dy", 0.0896, 0.9696, 0.805], ["O", 0.4908, 0.5093, 0.9636], ["Dy", 0.5476, 0.6625, 0.6728], ["Dy", 0.0574, 0.7539, 0.8668], ["O", 0.9204, 0.3249, 0.9156], ["O", 0.1086, 0.3502, 0.8532], ["Dy", 0.4913, 0.1023, 0.7399], ["O", 0.1662, 0.831, 0.9646], ["Dy", 0.2111, 0.216, 0.863], ["O", 0.9911, 0.078, 0.7182], ["O", 0.0903, 0.7592, 0.8032], ["Dy", 0.2268, 0.995, 0.9334], ["Dy", 0.2901, 0.9701, 0.6723], ["O", 0.647, 0.2961, 0.7702], ["O", 0.1925, 0.1835, 0.9108], ["Dy", 0.6557, 0.0455, 0.6758], ["Dy", 0.407, 0.3458, 0.93], ["O", 0.0039, 0.9984, 0.962], ["O", 0.3258, 0.8309, 0.8528], ["O", 0.1717, 0.3389, 0.6453], ["O", 0.4032, 0.3474, 0.7582], ["O", 0.8966, 0.8901, 0.779], ["O", 0.5892, 0.9874, 0.7639], ["O", 0.4322, 0.9337, 0.7048], ["Dy", 0.8274, 0.5022, 0.9326], ["Dy", 0.1508, 0.5171, 0.9315], ["O", 0.181, 0.999, 0.8529], ["O", 0.4786, 0.9919, 0.9643], ["O", 0.3647, 0.1617, 0.7057], ["O", 0.6031, 0.719, 0.7618], ["Dy", 0.8482, 0.8178, 0.931], ["Dy", 0.624, 0.1076, 0.9321], ["O", 0.681, 0.1504, 0.8596], ["O", 0.4965, 0.4854, 0.6436], ["O", 0.0274, 0.0113, 0.6435]]}, "definitions": "The barrier for holes is the channel's valence edge less the insulator's, and that for electrons is the insulator's conduction edge less the channel's. By our own rule, the glass's valence edge passes over one filled level for every 20 anions, which in oxides usually puts it 0.2 to 0.7 eV under the highest, and with nitrogen can put it further. Its conduction edge passes over up to as many empty levels that are spread over fewer than ten atoms.", "notes_on_the_results": {"caveats": ["Half or more of this design's stacks partly crystallised, so its mean barriers aren't those of a wholly amorphous insulator."]}, "run_times": ["r²SCAN and HSE06 on the channel's crystal in our DFT code (8 atoms): 8 s on 16 vCPUs (Intel Xeon).", "melt, quench and vibrations of the glass with PET-MAD, 6 runs (95 atoms): 777 to 1,627 s each on 4 vCPUs (Intel Xeon).", "r²SCAN relaxation of the glass in our DFT code, 6 runs (95 atoms): 201 to 545 s each on 16 vCPUs (AMD EPYC, Intel Xeon).", "levels of the glass in our DFT code, once with HSE06 and twice with dielectric-dependent PBE0, 6 runs (95 atoms): 200 to 329 s each on 16 vCPUs (AMD EPYC).", "melt and quench of the insulator on the channel with PET-MAD, 10 runs (270 atoms): 883 to 2,209 s each on 16 vCPUs (AMD EPYC, Intel Xeon).", "r²SCAN relaxation of the stack in our DFT code, 10 runs (366 atoms): 248 to 1,068 s each on 16 vCPUs (AMD EPYC, Intel Xeon)."]}